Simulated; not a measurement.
{"formula": "RbMnAs", "space_group": "P4/nmm", "property": "orbital make-up of the electronic states", "method": {"name": "r²SCAN+rVV10, with Löwdin's projections of the states", "program": "our DFT code", "known_error": "In our tests on 61 crystals, our DFT code and VASP agreed within 0.05 eV on a centre and 1 point on a share nine times in ten, but another choice of orbitals often changes a share by 10 to 60% of itself, and typically moves a centre by 0.1 eV, or by 0.3 for an early metal's d and 0.7 for a metal's p."}, "notes": ["Our DFT code projects the states on free atoms' orbitals, made orthogonal by Löwdin's method, and our own script averages over energy, so counts and shares are approximate.", "A shell's centre is the mean energy of the middle 80% of its filled states, over all its element's atoms, and its marks are the means around their 10% and 90% points. Its count includes its share of the bonds, so a formally empty shell has one too.", "Energies are from the valence-band top, and states are counted down to −12 eV, or −17 for Rb 4p, As 4s and As 4p. A shell may have gaps between its marks, so its centre is a mean and needn't be a level. Weight in a distant band can pull a mark far out, and the centre too.", "The shares of the highest filled and the lowest empty state are means over any states that are degenerate with them. Those within 0.3 eV can differ, since a flatter band nearby can outweigh that state.", "The rest of the states lies in shells that aren't named, such as most elements' outer s, or in no orbital, as between the atoms. At the lowest empty state it is so large that the named shells are a poor description. Most metals' empty p shells aren't projected on, so their neighbours' counts and shares take in part of that weight.", "These states are calculated without spin–orbit coupling, which would split Rb 4p.", "The remaining notes are on the crystal's structure and ground state.", "Without a U, the gap in r²SCAN+rVV10 of a compound with moments on an open d shell can be several times too narrow.", "r²SCAN+rVV10 can choose the wrong magnetic order, or give one to a crystal that really has none."], "values": {"filled_shells": {"Rb 4p": {"electrons_per_atom": 6.0, "centre_eV": -12.35, "lower_mark_eV": -12.7, "upper_mark_eV": -12.0}, "Mn 3d": {"electrons_per_atom": 5.5, "centre_eV": -2.93, "lower_mark_eV": -3.9, "upper_mark_eV": -1.0}, "As 4s": {"electrons_per_atom": 1.7, "centre_eV": -10.29, "lower_mark_eV": -11.2, "upper_mark_eV": -7.8}, "As 4p": {"electrons_per_atom": 4.6, "centre_eV": -2.2, "lower_mark_eV": -4.0, "upper_mark_eV": -0.5}}, "shares_within_0.3_eV_of_the_valence_band_top_percent": {"As 4p": 58, "Mn 3d": 35, "the rest": 7}, "shares_within_0.3_eV_of_the_conduction_band_bottom_percent": {"Mn 3d": 64, "As 4p": 2, "As 4s": 1, "the rest": 32}, "shares_of_the_highest_filled_state_percent": {"As 4p": 56, "Mn 3d": 40, "the rest": 4}, "shares_of_the_lowest_empty_state_percent": {"As 4s": 23, "Mn 3d": 10, "the rest": 67}}, "structure": {"origin_choice": 2, "cell": {"a": 4.381, "c": 8.14}, "sites": [["Rb", "2c", 0.25, 0.25, 0.3555], ["Mn", "2a", 0.75, 0.25, 0], ["As", "2c", 0.25, 0.25, 0.8271]], "relaxed_in": "r²SCAN+rVV10", "starting_structure": "a measured one from the Crystallography Open Database"}, "ground_state": {"method": "r²SCAN+rVV10", "program": "our DFT code", "energy_above_hull_meV_per_atom": 0, "magnetic_order": "antiferromagnetic"}, "notes_on_the_results": {"notes": ["The highest energy at which Rb 4p holds most of the states is −12.06 eV, and the next band begins 1.00 eV above that."]}, "run_times": {"this_property": ["Our DFT code, r²SCAN+rVV10 single point with density of states (12 atoms, 108 k-points, 676-point k-mesh for the density of states, spin-polarised): 42 s on 16 vCPUs (AMD EPYC)."]}}